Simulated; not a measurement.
{"formula": "LaRh(BO3)2", "space_group": "R-3", "property": "relaxed structure and formation energy", "method": {"name": "r²SCAN", "program": "dft", "known_error": "On oxides and halides in our tests, it missed measured formation enthalpies by 0.07 eV per atom and volumes by 1% on average. Its competing phases and elements may have used any of our builds. Put on one zero, their energies agreed within 0.13 meV per atom in nine of ten, but about one magnetic run in fifty ended in another state."}, "notes": ["A learned potential took the relaxation's first steps, and DFT finished it. No distortion of lower symmetry was looked for, except any that an order of spins or orbitals brings, so the crystal may be unstable against one.", "The hull is built from a list of measured and predicted phases of these elements, in the same method. Most of those were relaxed by a learned potential and then loosely by DFT, which in a few left the potential's cell as it was.", "In our tests the cohesive energies of 22 transition metals missed by 0.4 eV per atom on average, and a compound carries its elements' errors in proportion.", "Our list of phases has no other structure of this formula, so none was compared.", "In our tests on compounds of Rh, Ir, Pd, Pt or Au with oxygen or a halogen, the gap in r²SCAN was typically 30 to 50% narrower than HSE06's, which may itself be too wide."], "structure": {"cell": {"a": 4.892, "c": 16.406}, "sites": [["La", "3a", 0, 0, 0], ["Rh", "3b", 0, 0, 0.5], ["B", "6c", 0, 0, 0.2349], ["O", "18f", 0.0381, 0.2979, 0.2398]], "relaxed_in": "r²SCAN", "before_relaxation": {"source": "a calculated one from the Alexandria database", "space_group": "R-3", "cell": {"a": 4.935, "c": 16.513}, "sites": [["La", "3a", 0, 0, 0], ["Rh", "3b", 0, 0, 0.5], ["B", "6c", 0, 0, 0.2353], ["O", "18f", 0.0346, 0.2961, 0.2402]]}}, "values": {"formation_energy_eV_per_atom": -2.509, "energy_above_hull_meV_per_atom": 43, "cohesive_energy_eV_per_atom": 6.39, "band_gap_eV": 2.23, "gap_is_direct": false, "least_direct_gap_eV": 2.39, "density_g_per_cm3": 5.27, "volume_Å3_per_atom": 11.33, "magnetic_order": "none", "dimensions_of_bonding": 3, "is_polar": false, "nearest_neighbours_Å": {"B–O": 1.38, "Rh–O": 2.04, "La–O": 2.45}, "neighbours": {"La": "6 O at 2.45 Å [LaO₆ octahedron, angles 85 to 95°]", "Rh": "6 O at 2.04 Å [RhO₆ octahedron]", "B": "3 O at 1.38 Å", "O": "1 B at 1.38 Å, 1 Rh at 2.04 Å (B–O–Rh 124°) and 1 La at 2.45 Å"}, "shortest_distances_of_other_pairs_Å": {"La–Rh": 3.93}, "lowest_mixture_of_other_formulas": [{"formula": "La4B14O27", "space_group": "C2/c", "share_of_atoms": 0.45, "formation_energy_eV_per_atom": -2.945, "structure_is_from": "the Materials Project"}, {"formula": "LaBO3", "space_group": "Pnma", "share_of_atoms": 0.3, "formation_energy_eV_per_atom": -3.343, "structure_is_from": "the Materials Project"}, {"formula": "Rh2O3", "space_group": "Pbcn", "share_of_atoms": 0.25, "formation_energy_eV_per_atom": -0.894, "structure_is_from": "the Materials Project"}], "energy_above_that_mixture_meV_per_atom": 43}, "notes_on_the_results": {"notes": ["Through its 6 O, La shares corners with 6 Rh and 6 B. Through its 6 O, Rh shares corners with 6 La and 6 B. Through its 3 O, B shares corners with 3 La and 3 Rh.", "The formation energy is relative to double hcp La, fcc Rh, α-rhombohedral B and O₂ molecules.", "No moments survive from a start with parallel spins.", "The band gap is indirect, from the zone-boundary point k = (0.5, 0, 0.5) to the zone-boundary point k = (0, 0.5, 1). The least direct gap lies at the zone-boundary point k = (0, 0.5, 1). Here k is in the reciprocal axes of the conventional cell."]}, "run_times": {"relaxation_and_ground_state": ["The learned potential PET-MAD, first guess at the structure, which DFT may not use (10 atoms): 12 s on 4 vCPUs (AMD EPYC).", "r²SCAN single point, 2 runs (10 atoms): 6 s (432 k-points) and 9 s (81 k-points, spin-polarised) on 4 vCPUs (AMD EPYC).", "r²SCAN relaxation (10 atoms, 81 k-points, 6 steps): 6 s on 4 vCPUs (AMD EPYC).", "r²SCAN single point with band energies, 3 runs (10 atoms, 81 k-points): from 8 s (bands at 57 k-points) to 13 s (bands at 139 k-points) on 4 vCPUs (AMD EPYC), summing to 30 s.", "Together these used 4.2 vCPU-minutes."]}}